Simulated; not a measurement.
{"formula": "LaCuGa", "space_group": "P6_3/mmc", "property": "plasma frequency and Fermi velocity", "method": {"name": "r²SCAN", "program": "The DFT code and BoltzTraP2 26.3.1", "known_error": "In our tests on 28 metals, its plasma frequencies missed the measured ones by 13% in the median and were mostly too high, most of all in the magnets Fe and FeSn, at 1.7 and 2.6 times the measured."}, "notes": ["BoltzTraP2 interpolated the bands from 819 irreducible k-points. The sums over the Fermi surface are at 300 K, without spin–orbit coupling. The plasma frequency is Drude's, unscreened. All electrons are taken to have one mean free path λ, which isn't calculated. Correlations that make electrons heavier are left out.", "These are the figures of the magnetic order that is given, and can change much with that order."], "caution": "The crystal's structure or ground state is in some doubt; see the notes after the results.", "structure": {"cell": {"a": 4.377, "c": 8.11}, "sites": [["La", "2a", 0, 0, 0], ["Cu", "2c", "1/3", "2/3", 0.25], ["Ga", "2d", "1/3", "2/3", 0.75]], "relaxed_in": "r²SCAN", "starting_structure": "a calculated one from the Open Quantum Materials Database"}, "values": {"plasma_frequency_eV": 3.7, "rms_fermi_velocity_1e5_m_per_s": 3.87, "resistivity_times_mean_free_path_1e-16_ohm_m2": 16.2, "lowest_plasma_frequency_eV": 3.42, "highest_plasma_frequency_eV": 3.83, "resistivity_times_mean_free_path_along_best_axis_1e-16_ohm_m2": 15.7, "resistivity_times_mean_free_path_along_worst_axis_1e-16_ohm_m2": 17.2, "spin_polarisation_of_current_percent": -36}, "ground_state": {"method": "r²SCAN", "program": "dft", "energy_above_hull_meV_per_atom": 34, "magnetic_order": "ferromagnetic"}, "notes_on_the_results": {"notes": ["The plasma frequency is 3.83 eV in the ab plane and 3.42 along c, with a root mean square of 3.70.", "The resistivity times λ is 15.7 × 10⁻¹⁶ Ω m² in the ab plane and 17.2 along c, with a harmonic mean of 16.2.", "The mean plasma frequency is 2.09 eV for the majority spin and 3.06 eV for the minority spin, which add in squares. In these sums the two spins have 0.34 and 0.44 states per eV and atom, with root-mean-square velocities of 3.30 and 4.27 × 10⁵ m/s. With one relaxation time, the current's spin polarisation is 36%, in favour of the minority spin.", "The remaining notes are on the crystal's structure and ground state.", "Another structure of this formula, one built by analogy with a form of DyCuGa, in space group C2/m, lies 5 meV per atom below the crystal.", "DFT often gives a metal weak moments that the real one lacks, so this one's may not be real."]}, "run_times": {"this_property": ["r²SCAN single point with band energies (6 atoms, 726 k-points, bands at 64 k-points, spin-polarised): 38 s on 4 vCPUs (Intel Xeon).", "r²SCAN single point with band energies, 6 runs (6 atoms, 726 k-points, spin-polarised): from 9 s to 34 s (both of those: bands at 320 k-points) on 16 vCPUs, summing to 2.3 min.", "BoltzTraP2, band interpolation and Boltzmann transport, 4 runs (6 atoms, 13 bands): from 10 s (64 irreducible k-points) to 16 s (819 irreducible k-points) on 4 vCPUs (Intel Xeon), summing to 47 s.", "Together these used 43 vCPU-minutes."]}}